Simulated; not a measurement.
{"formula": "Ga7Te10", "space_group": "R32", "property": "band gap under pressure", "method": {"name": "r²SCAN+rVV10, from cells of slightly less and more volume with the shape and atoms relaxed, at 0 K", "program": "dft", "known_error": "In our tests of r²SCAN on nine mostly stiff crystals without moments, the gap's dE/d ln V was on average 1.0 eV from the measured one and its dE/dP 7 meV per GPa, though a soft crystal's error per GPa can be many times that."}, "notes": ["The slopes leave out spin–orbit coupling, which can change them.", "The remaining notes are on the crystal's structure and ground state.", "Without spin–orbit coupling, a narrow gap in r²SCAN+rVV10 of a compound of Sb, Te, Hg or Tl can be too wide as well as too narrow."], "caution": "Some of these results are doubtful; see the notes after them.", "values": {"gap_slope_with_pressure_meV_per_GPa": -19.0, "gap_slope_with_log_volume_eV": 0.48, "least_direct_gap_slope_with_log_volume_eV": 0.43, "hydrostatic_bulk_modulus_GPa": 25.1}, "structure": {"cell": {"a": 14.389, "c": 17.886}, "sites": [["Ga", "6c", 0, 0, 0.069], ["Ga", "18f", 0.0042, 0.4166, 0.7488], ["Ga", "18f", 0.0787, 0.1929, 0.2691], ["Te", "6c", 0, 0, 0.332], ["Te", "9d", 0.5872, 0, 0], ["Te", "9e", 0.1717, 0, 0.5], ["Te", "18f", 0.0316, 0.4665, 0.3954], ["Te", "18f", 0.0532, 0.8621, 0.1279]], "relaxed_in": "r²SCAN+rVV10", "starting_structure": "a measured one from the Crystallography Open Database"}, "ground_state": {"method": "r²SCAN+rVV10", "program": "dft", "energy_above_hull_meV_per_atom": 0, "band_gap_eV": 1.15, "band_gap_with_spin_orbit_eV": 1.06, "magnetic_order": "none"}, "notes_on_the_results": {"notes": ["With 2% less and more volume (steps of 0.02 in ln V), and the shape and atoms relaxed, the pressure changes by +0.54 and −0.47 GPa, which is a bulk modulus of 25.1 GPa. Each 1% of volume changes a by 0.38% and c by 0.23%.", "The r²SCAN+rVV10 gap changes by −12 meV when squeezed and by +7 meV when stretched, so dE/d ln V is 0.48 eV and dE/dP is −19.0 meV per GPa. The two sides differ, so that slope is rough.", "The least direct gap changes by −10 meV when squeezed and by +7 meV when stretched, so its dE/d ln V is 0.43 eV and its dE/dP is −17.3 meV per GPa.", "A slope of under 1 eV in the volume is within the method's error, so even its sign is unsure."]}, "run_times": {"this_property": ["r²SCAN+rVV10 relaxation in a fixed cell, 5 runs (34 atoms, 54 k-points): from 45 s (1 step) to 2.7 min (6 steps) on 16 vCPUs (AMD EPYC), summing to 7.7 min.", "r²SCAN+rVV10 single point with band energies, 3 runs (34 atoms, 3×3×3 k-mesh, bands at 25 k-points): 44 to 47 s each on 16 vCPUs (AMD EPYC), summing to 2.3 min.", "Together these used 2.7 vCPU-hours."]}}